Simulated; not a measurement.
{"formula": "Zr4AgSi4", "space_group": "C2/m", "property": "plasma frequency and Fermi velocity", "method": {"name": "r²SCAN", "program": "The DFT code and BoltzTraP2 26.3.1", "known_error": "In our tests on 28 metals, its plasma frequencies missed the measured ones by 13% in the median and were mostly too high, most of all in the magnets Fe and FeSn, at 1.7 and 2.6 times the measured."}, "notes": ["BoltzTraP2 interpolated the bands from 907 irreducible k-points. The sums over the Fermi surface are at 300 K, without spin–orbit coupling. The plasma frequency is Drude's, unscreened. All electrons are taken to have one mean free path λ, which isn't calculated. Correlations that make electrons heavier are left out."], "values": {"plasma_frequency_eV": 2.99, "rms_fermi_velocity_1e5_m_per_s": 4.1, "resistivity_times_mean_free_path_1e-16_ohm_m2": 23.8, "lowest_plasma_frequency_eV": 2.86, "highest_plasma_frequency_eV": 3.15, "resistivity_times_mean_free_path_along_best_axis_1e-16_ohm_m2": 21.3, "resistivity_times_mean_free_path_along_worst_axis_1e-16_ohm_m2": 25.3}, "structure": {"cell": {"a": 9.887, "b": 3.866, "c": 8.883, "beta": 110.61}, "sites": [["Zr", "4i", 0.1064, 0, 0.3835], ["Zr", "4i", 0.2457, 0, 0.8377], ["Ag", "2a", 0, 0, 0], ["Si", "4i", 0.384, 0, 0.3884], ["Si", "4i", 0.4576, 0, 0.1597]], "relaxed_in": "r²SCAN", "starting_structure": "a calculated one from the Open Quantum Materials Database"}, "ground_state": {"method": "r²SCAN", "program": "dft", "energy_above_hull_meV_per_atom": 60, "magnetic_order": "none"}, "notes_on_the_results": {"notes": ["The plasma frequency is 3.15 eV at 13° from a, 2.96 at 13° from the normal to the ab plane and 2.86 along b, with a root mean square of 2.99. On their own k-mesh, these sums have 0.36 states per eV and atom at the Fermi level.", "The resistivity times λ is 21.3 × 10⁻¹⁶ Ω m² at 2° from a, 25.2 at 2° from the normal to the ab plane and 25.3 along b, with a harmonic mean of 23.8."]}, "run_times": {"this_property": ["r²SCAN single point with band energies, 5 runs (9 atoms, 288 k-points): from 7 s (bands at 134 k-points) to 16 s (bands at 907 k-points) on 16 vCPUs, summing to 54 s.", "BoltzTraP2, band interpolation and Boltzmann transport, 3 runs (9 atoms, 4 bands): from 3 s (134 irreducible k-points) to 6 s (907 irreducible k-points) on 4 vCPUs (AMD EPYC), summing to 13 s.", "Together these used 15 vCPU-minutes."]}}